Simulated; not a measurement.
{"material": "amorphous Ti₀.₉Zr₀.₁O₂ on GaN", "family": "amorphous insulators on GaN and silicon carbide", "design": {"channel": "GaN", "host": "Ti", "guest": "Zr", "share": 0.1, "nitrogen": 0}, "what": "one periodic stack of amorphous Ti₀.₉Zr₀.₁O₂ and GaN(0001), with two interfaces", "formula": "Ga120Ti33Zr4H18N120O83", "method": "Quenched from the melt with the learned potential PET-MAD, and partly relaxed in r²SCAN with the channel's inner planes held. The barriers use this stack's line-up, HSE06 edges for the channel, and dielectric-dependent PBE0 edges for the vibrating glass. The channel is two mirrored halves, whose backs are capped with hydrogen and face each other across a gap.", "check_against_measurements": {"summary": "Barriers for holes were compared with 18 photoemission values from three groups, mostly of simple oxides on GaN. A change of insulator within one group's values was 0.63 eV off, against 1.03 eV for predicting no change, but among the metal oxides alone it was hardly better than predicting no change. Barriers for electrons failed the same check (1.6 eV off, no better than no change), and oxynitrides, the interface's own dipole and the other properties are unchecked.", "properties": {"barrier for holes": {"bar": "missed, with an error in a change of 0.63 eV, where 0.5 was allowed and predicting no change gives 1.03", "least_change_taken_as_resolved": "0.65 eV"}}, "failed": {"barrier for electrons": "an error in a change of 1.63 eV, against a bar of 0.50 and 1.60 for predicting no change"}}, "known_limit": "Against 12 measured cases on GaN and SiC, ten of this method's conduction edges were within about 0.8 eV, as often high as low. MgO's was about 3 eV too low, and that of an oxide of Al and Ti 1.5 eV too high. So a change in the barrier for electrons between insulators was no better than predicting none.", "caveats": ["By our own rule, a cell is partly crystallised if its cations' strongest Bragg peak is over half a perfect crystal's. Glassy ones have 0.15 to 0.4 of it, and some lie between.", "The hybrid's gaps of these glasses can miss those of real films by about 2 eV either way. Silica's is 9.9 eV against a measured 8.9 (Afanas'ev and Stesmans, 2000), and MgO's barriers on GaN are 2.3 eV for holes and 0.1 for electrons, against a measured 1.2 and 2.8 (Supardan and colleagues, 2019)."], "against_photoemission": "This very pair wasn't compared. In the check's TiO₂ on GaN, the insulator's conduction edge over the channel's valence edge is 0.53 eV above one group's measured value, and the barrier for holes is 0.34 eV above one group's measured value. This design may miss by another amount.", "quench_ps": 13.8, "partly_crystallised": false, "strongest_bragg_peak_of_the_cations": 0.22, "barriers_ev": {"electrons": 0.691, "holes": 0.99}, "r2scan_gap_at_one_k_point_ev": 2.306, "largest_force_left_ev_angstrom": 0.116, "structure_from_learned_potential": {"lattice_angstrom": [[9.567, 5.524, 0.0], [-9.567, 5.524, 0.0], [0.0, 0.0, 46.347]], "sites_fractional": [["Ga", 0.9962, 0.4975, 0.6021], ["Ga", 0.1632, 0.8274, 0.6041], ["Ga", 0.9978, 0.9934, 0.605], ["Ga", 0.1647, 0.3317, 0.6066], ["Ga", 0.3277, 0.6639, 0.6067], ["Ga", 0.331, 0.1648, 0.6046], ["Ga", 0.4977, 0.4993, 0.6037], ["Ga", 0.6623, 0.8317, 0.6057], ["Ga", 0.4963, 0.9982, 0.6048], ["Ga", 0.666, 0.3344, 0.6057], ["Ga", 0.8288, 0.6636, 0.6067], ["Ga", 0.829, 0.1632, 0.6057], ["N", 0.1664, 0.6645, 0.5903], ["N", 0.3298, 0.9966, 0.591], ["N", 0.1634, 0.1643, 0.5922], ["N", 0.3285, 0.4981, 0.5916], ["N", 0.4954, 0.8306, 0.5917], ["N", 0.4983, 0.3321, 0.5917], ["N", 0.6662, 0.6684, 0.5915], ["N", 0.8312, 0.9969, 0.5922], ["N", 0.6632, 0.1663, 0.5919], ["N", 0.8295, 0.4997, 0.5908], ["N", 0.9968, 0.8261, 0.5909], ["N", 0.9962, 0.3276, 0.592], ["Ga", 0.1677, 0.667, 0.5488], ["Ga", 0.333, 0.9994, 0.5492], ["Ga", 0.1661, 0.1665, 0.5497], ["Ga", 0.3322, 0.5, 0.5496], ["Ga", 0.4991, 0.8325, 0.5496], ["Ga", 0.5002, 0.3331, 0.5494], ["Ga", 0.6676, 0.6676, 0.5495], ["Ga", 0.833, 0.9994, 0.5497], ["Ga", 0.6663, 0.1669, 0.5496], ["Ga", 0.8324, 0.5005, 0.5491], ["Ga", 0.9993, 0.8318, 0.5493], ["Ga", 0.9998, 0.3319, 0.5495], ["N", 0.0, 0.5, 0.5355], ["N", 0.1667, 0.8333, 0.5355], ["N", 0.0, 0.0, 0.5355], ["N", 0.1667, 0.3333, 0.5355], ["N", 0.3333, 0.6667, 0.5355], ["N", 0.3333, 0.1667, 0.5355], ["N", 0.5, 0.5, 0.5355], ["N", 0.6667, 0.8333, 0.5355], ["N", 0.5, 0.0, 0.5355], ["N", 0.6667, 0.3333, 0.5355], ["N", 0.8333, 0.6667, 0.5355], ["N", 0.8333, 0.1667, 0.5355], ["Ga", 0.0, 0.5, 0.4933], ["Ga", 0.1667, 0.8333, 0.4933], ["Ga", 0.0, 0.0, 0.4933], ["Ga", 0.1667, 0.3333, 0.4933], ["Ga", 0.3333, 0.6667, 0.4933], ["Ga", 0.3333, 0.1667, 0.4933], ["Ga", 0.5, 0.5, 0.4933], ["Ga", 0.6667, 0.8333, 0.4933], ["Ga", 0.5, 0.0, 0.4933], ["Ga", 0.6667, 0.3333, 0.4933], ["Ga", 0.8333, 0.6667, 0.4933], ["Ga", 0.8333, 0.1667, 0.4933], ["N", 0.1667, 0.6667, 0.4795], ["N", 0.3333, 1.0, 0.4795], ["N", 0.1667, 0.1667, 0.4795], ["N", 0.3333, 0.5, 0.4795], ["N", 0.5, 0.8333, 0.4795], ["N", 0.5, 0.3333, 0.4795], ["N", 0.6667, 0.6667, 0.4795], ["N", 0.8333, 1.0, 0.4795], ["N", 0.6667, 0.1667, 0.4795], ["N", 0.8333, 0.5, 0.4795], ["N", 0.0, 0.8333, 0.4795], ["N", 1.0, 0.3333, 0.4795], ["Ga", 0.1667, 0.6667, 0.4373], ["Ga", 0.3333, 1.0, 0.4373], ["Ga", 0.1667, 0.1667, 0.4373], ["Ga", 0.3333, 0.5, 0.4373], ["Ga", 0.5, 0.8333, 0.4373], ["Ga", 0.5, 0.3333, 0.4373], ["Ga", 0.6667, 0.6667, 0.4373], ["Ga", 0.8333, 1.0, 0.4373], ["Ga", 0.6667, 0.1667, 0.4373], ["Ga", 0.8333, 0.5, 0.4373], ["Ga", 0.0, 0.8333, 0.4373], ["Ga", 1.0, 0.3333, 0.4373], ["N", 0.0, 0.5, 0.4235], ["N", 0.1667, 0.8333, 0.4235], ["N", 0.0, 0.0, 0.4235], ["N", 0.1667, 0.3333, 0.4235], ["N", 0.3333, 0.6667, 0.4235], ["N", 0.3333, 0.1667, 0.4235], ["N", 0.5, 0.5, 0.4235], ["N", 0.6667, 0.8333, 0.4235], ["N", 0.5, 0.0, 0.4235], ["N", 0.6667, 0.3333, 0.4235], ["N", 0.8333, 0.6667, 0.4235], ["N", 0.8333, 0.1667, 0.4235], ["Ga", 0.0, 0.5, 0.3812], ["Ga", 0.1667, 0.8333, 0.3812], ["Ga", 0.0, 0.0, 0.3812], ["Ga", 0.1667, 0.3333, 0.3812], ["Ga", 0.3333, 0.6667, 0.3812], ["Ga", 0.3333, 0.1667, 0.3812], ["Ga", 0.5, 0.5, 0.3812], ["Ga", 0.6667, 0.8333, 0.3812], ["Ga", 0.5, 0.0, 0.3812], ["Ga", 0.6667, 0.3333, 0.3812], ["Ga", 0.8333, 0.6667, 0.3812], ["Ga", 0.8333, 0.1667, 0.3812], ["N", 0.1667, 0.6667, 0.3674], ["N", 0.3333, 1.0, 0.3674], ["N", 0.1667, 0.1667, 0.3674], ["N", 0.3333, 0.5, 0.3674], ["N", 0.5, 0.8333, 0.3674], ["N", 0.5, 0.3333, 0.3674], ["N", 0.6667, 0.6667, 0.3674], ["N", 0.8333, 1.0, 0.3674], ["N", 0.6667, 0.1667, 0.3674], ["N", 0.8333, 0.5, 0.3674], ["N", 0.0, 0.8333, 0.3674], ["N", 1.0, 0.3333, 0.3674], ["H", 0.3333, 1.0, 0.3454], ["H", 0.1667, 0.1667, 0.3454], ["H", 0.3333, 0.5, 0.3454], ["H", 0.5, 0.8333, 0.3454], ["H", 0.6667, 0.6667, 0.3454], ["H", 0.6667, 0.1667, 0.3454], ["H", 0.8333, 0.5, 0.3454], ["H", 0.0, 0.8333, 0.3454], ["H", 1.0, 0.3333, 0.3454], ["Ga", 0.996, 0.5022, 0.9987], ["Ga", 0.164, 0.8343, 0.0023], ["Ga", 0.9996, 0.003, 0.9993], ["Ga", 0.164, 0.333, 0.0004], ["Ga", 0.3303, 0.6685, 0.9986], ["Ga", 0.3289, 0.166, 0.001], ["Ga", 0.4995, 0.5, 0.9993], ["Ga", 0.6678, 0.8335, 0.9998], ["Ga", 0.4959, 0.9974, 0.001], ["Ga", 0.6599, 0.3326, 0.0002], ["Ga", 0.8305, 0.6672, 0.9986], ["Ga", 0.8315, 0.168, 0.0006], ["N", 0.1635, 0.6655, 0.0141], ["N", 0.3327, 0.0018, 0.0147], ["N", 0.1632, 0.1659, 0.0145], ["N", 0.3323, 0.5023, 0.0123], ["N", 0.5002, 0.8324, 0.0133], ["N", 0.4955, 0.3325, 0.0145], ["N", 0.6647, 0.6653, 0.0136], ["N", 0.8336, 0.0026, 0.0137], ["N", 0.6626, 0.1663, 0.014], ["N", 0.8272, 0.4992, 0.0131], ["N", 0.9962, 0.8348, 0.0136], ["N", 0.9976, 0.3364, 0.0132], ["Ga", 0.1664, 0.6659, 0.0559], ["Ga", 0.3338, 0.0008, 0.0565], ["Ga", 0.1659, 0.1661, 0.0562], ["Ga", 0.3337, 0.5007, 0.0552], ["Ga", 0.5002, 0.8329, 0.0557], ["Ga", 0.4997, 0.3335, 0.0561], ["Ga", 0.6667, 0.6662, 0.0556], ["Ga", 0.8337, 0.0003, 0.0558], ["Ga", 0.6661, 0.1668, 0.056], ["Ga", 0.8327, 0.5002, 0.0554], ["Ga", 0.9989, 0.8335, 0.0558], ["Ga", 0.9997, 0.3342, 0.0556], ["N", 0.0, 0.5, 0.0698], ["N", 0.1667, 0.8333, 0.0698], ["N", 0.0, 0.0, 0.0698], ["N", 0.1667, 0.3333, 0.0698], ["N", 0.3333, 0.6667, 0.0698], ["N", 0.3333, 0.1667, 0.0698], ["N", 0.5, 0.5, 0.0698], ["N", 0.6667, 0.8333, 0.0698], ["N", 0.5, 0.0, 0.0698], ["N", 0.6667, 0.3333, 0.0698], ["N", 0.8333, 0.6667, 0.0698], ["N", 0.8333, 0.1667, 0.0698], ["Ga", 0.0, 0.5, 0.1121], ["Ga", 0.1667, 0.8333, 0.1121], ["Ga", 0.0, 0.0, 0.1121], ["Ga", 0.1667, 0.3333, 0.1121], ["Ga", 0.3333, 0.6667, 0.1121], ["Ga", 0.3333, 0.1667, 0.1121], ["Ga", 0.5, 0.5, 0.1121], ["Ga", 0.6667, 0.8333, 0.1121], ["Ga", 0.5, 0.0, 0.1121], ["Ga", 0.6667, 0.3333, 0.1121], ["Ga", 0.8333, 0.6667, 0.1121], ["Ga", 0.8333, 0.1667, 0.1121], ["N", 0.1667, 0.6667, 0.1259], ["N", 0.3333, 1.0, 0.1259], ["N", 0.1667, 0.1667, 0.1259], ["N", 0.3333, 0.5, 0.1259], ["N", 0.5, 0.8333, 0.1259], ["N", 0.5, 0.3333, 0.1259], ["N", 0.6667, 0.6667, 0.1259], ["N", 0.8333, 1.0, 0.1259], ["N", 0.6667, 0.1667, 0.1259], ["N", 0.8333, 0.5, 0.1259], ["N", 0.0, 0.8333, 0.1259], ["N", 1.0, 0.3333, 0.1259], ["Ga", 0.1667, 0.6667, 0.1681], ["Ga", 0.3333, 1.0, 0.1681], ["Ga", 0.1667, 0.1667, 0.1681], ["Ga", 0.3333, 0.5, 0.1681], ["Ga", 0.5, 0.8333, 0.1681], ["Ga", 0.5, 0.3333, 0.1681], ["Ga", 0.6667, 0.6667, 0.1681], ["Ga", 0.8333, 1.0, 0.1681], ["Ga", 0.6667, 0.1667, 0.1681], ["Ga", 0.8333, 0.5, 0.1681], ["Ga", 0.0, 0.8333, 0.1681], ["Ga", 1.0, 0.3333, 0.1681], ["N", 0.0, 0.5, 0.1819], ["N", 0.1667, 0.8333, 0.1819], ["N", 0.0, 0.0, 0.1819], ["N", 0.1667, 0.3333, 0.1819], ["N", 0.3333, 0.6667, 0.1819], ["N", 0.3333, 0.1667, 0.1819], ["N", 0.5, 0.5, 0.1819], ["N", 0.6667, 0.8333, 0.1819], ["N", 0.5, 0.0, 0.1819], ["N", 0.6667, 0.3333, 0.1819], ["N", 0.8333, 0.6667, 0.1819], ["N", 0.8333, 0.1667, 0.1819], ["Ga", 0.0, 0.5, 0.2242], ["Ga", 0.1667, 0.8333, 0.2242], ["Ga", 0.0, 0.0, 0.2242], ["Ga", 0.1667, 0.3333, 0.2242], ["Ga", 0.3333, 0.6667, 0.2242], ["Ga", 0.3333, 0.1667, 0.2242], ["Ga", 0.5, 0.5, 0.2242], ["Ga", 0.6667, 0.8333, 0.2242], ["Ga", 0.5, 0.0, 0.2242], ["Ga", 0.6667, 0.3333, 0.2242], ["Ga", 0.8333, 0.6667, 0.2242], ["Ga", 0.8333, 0.1667, 0.2242], ["N", 0.1667, 0.6667, 0.238], ["N", 0.3333, 1.0, 0.238], ["N", 0.1667, 0.1667, 0.238], ["N", 0.3333, 0.5, 0.238], ["N", 0.5, 0.8333, 0.238], ["N", 0.5, 0.3333, 0.238], ["N", 0.6667, 0.6667, 0.238], ["N", 0.8333, 1.0, 0.238], ["N", 0.6667, 0.1667, 0.238], ["N", 0.8333, 0.5, 0.238], ["N", 0.0, 0.8333, 0.238], ["N", 1.0, 0.3333, 0.238], ["H", 0.3333, 1.0, 0.26], ["H", 0.1667, 0.1667, 0.26], ["H", 0.3333, 0.5, 0.26], ["H", 0.5, 0.8333, 0.26], ["H", 0.6667, 0.6667, 0.26], ["H", 0.6667, 0.1667, 0.26], ["H", 0.8333, 0.5, 0.26], ["H", 0.0, 0.8333, 0.26], ["H", 1.0, 0.3333, 0.26], ["O", 0.5735, 0.0786, 0.7989], ["Ti", 0.3225, 0.0005, 0.663], ["O", 0.1579, 0.9518, 0.6884], ["Ti", 0.1983, 0.36, 0.8154], ["O", 0.0435, 0.2648, 0.7908], ["O", 0.8327, 0.7673, 0.7513], ["O", 0.057, 0.8029, 0.8627], ["O", 0.6192, 0.8132, 0.7549], ["O", 0.0116, 0.5199, 0.6407], ["O", 0.1448, 0.7287, 0.916], ["O", 0.9095, 0.8846, 0.6993], ["O", 0.7977, 0.1649, 0.9612], ["O", 0.3015, 0.021, 0.7976], ["O", 0.979, 0.5264, 0.9601], ["Ti", 0.8495, 0.8588, 0.9394], ["O", 0.0018, 0.0104, 0.9577], ["O", 0.3342, 0.8459, 0.8397], ["Ti", 0.1609, 0.3326, 0.6841], ["O", 0.6939, 0.3666, 0.6449], ["Ti", 0.9861, 0.7825, 0.7689], ["O", 0.938, 0.6303, 0.7906], ["O", 0.196, 0.5169, 0.8263], ["O", 0.5866, 0.094, 0.8519], ["O", 0.8127, 0.3212, 0.816], ["O", 0.1819, 0.2681, 0.8479], ["Ti", 0.8735, 0.6644, 0.8743], ["Ti", 0.7947, 0.8672, 0.7845], ["O", 0.9757, 0.9051, 0.7935], ["O", 0.8125, 0.2189, 0.7509], ["Zr", 0.474, 0.638, 0.6679], ["O", 0.3526, 0.4841, 0.6977], ["O", 0.398, 0.4957, 0.8009], ["Ti", 0.9886, 0.2037, 0.7551], ["O", 0.5039, 0.2454, 0.906], ["O", 0.8379, 0.1239, 0.8576], ["O", 0.7537, 0.0054, 0.8014], ["Zr", 0.645, 0.0192, 0.7639], ["O", 0.6684, 0.71, 0.8021], ["O", 0.0136, 0.2031, 0.9103], ["Ti", 0.4151, 0.0184, 0.8259], ["O", 0.7092, 0.8334, 0.9616], ["O", 0.2448, 0.7318, 0.7065], ["O", 0.4522, 0.9411, 0.7473], ["O", 0.7339, 0.7002, 0.8731], ["O", 0.1753, 0.8214, 0.6452], ["O", 0.8212, 0.6606, 0.6473], ["Zr", 0.3105, 0.2448, 0.8748], ["Ti", 0.4971, 0.1016, 0.887], ["Ti", 0.3525, 0.691, 0.8317], ["O", 0.1649, 0.9047, 0.7486], ["O", 0.0127, 0.154, 0.692], ["Ti", 0.4666, 0.6528, 0.7727], ["O", 0.3166, 0.6093, 0.7512], ["O", 0.7898, 0.3891, 0.702], ["O", 0.5066, 0.5261, 0.6423], ["O", 0.172, 0.064, 0.9014], ["O", 0.8581, 0.538, 0.9029], ["O", 0.6218, 0.2978, 0.9597], ["Ti", 0.1186, 0.6325, 0.6676], ["O", 0.5814, 0.4346, 0.694], ["Ti", 0.6517, 0.9992, 0.6639], ["O", 0.6857, 0.9717, 0.7015], ["Ti", 0.7878, 0.4676, 0.8052], ["Ti", 0.8375, 0.1012, 0.8964], ["O", 0.1875, 0.8588, 0.9633], ["Ti", 0.3092, 0.9016, 0.7245], ["O", 0.7932, 0.1303, 0.6449], ["O", 0.4795, 0.6747, 0.8509], ["O", 0.4001, 0.2333, 0.7501], ["O", 0.1721, 0.3314, 0.6463], ["O", 0.9603, 0.8012, 0.9119], ["O", 0.593, 0.4223, 0.8078], ["Ti", 0.4335, 0.3833, 0.7156], ["Ti", 0.1421, 0.886, 0.8952], ["O", 0.4912, 0.9969, 0.9596], ["Ti", 0.2454, 0.0985, 0.7703], ["Ti", 0.1386, 0.1906, 0.9345], ["Ti", 0.8333, 0.3919, 0.7395], ["O", 0.4927, 0.4985, 0.75], ["O", 0.438, 0.7618, 0.7972], ["Ti", 0.7379, 0.1382, 0.8272], ["O", 0.3301, 0.7046, 0.9596], ["O", 0.1447, 0.3031, 0.9616], ["Ti", 0.3032, 0.8309, 0.9417], ["O", 0.414, 0.0329, 0.6975], ["O", 0.7953, 0.5564, 0.8407], ["O", 0.6228, 0.7056, 0.7], ["O", 0.2656, 0.233, 0.699], ["O", 0.1156, 0.4809, 0.688], ["O", 0.3684, 0.1042, 0.8573], ["O", 0.8408, 0.0122, 0.7506], ["Ti", 0.4574, 0.3216, 0.9406], ["O", 0.6278, 0.8365, 0.6461], ["O", 0.2748, 0.244, 0.7944], ["Ti", 0.649, 0.1544, 0.9456], ["Ti", 0.7432, 0.8517, 0.7192], ["O", 0.4895, 0.9937, 0.6458], ["Ti", 0.1662, 0.5456, 0.7275], ["Ti", 0.459, 0.3794, 0.7812], ["O", 0.9734, 0.6494, 0.6842], ["Ti", 0.0942, 0.0656, 0.7076], ["O", 0.3601, 0.9485, 0.9049], ["O", 0.1045, 0.3505, 0.7321], ["O", 0.7257, 0.414, 0.7642], ["Zr", 0.6025, 0.5871, 0.8415], ["O", 0.3413, 0.144, 0.6437], ["O", 0.8023, 0.9347, 0.908], ["Ti", 0.9749, 0.8194, 0.6688], ["O", 0.5149, 0.4782, 0.9602], ["O", 0.3193, 0.6621, 0.6473], ["O", 0.8535, 0.6939, 0.9586], ["O", 0.475, 0.4116, 0.8609], ["Ti", 0.9608, 0.6351, 0.934], ["O", 0.9922, 0.9454, 0.6428], ["O", 0.3186, 0.1824, 0.9609], ["O", 0.6735, 0.1244, 0.9069], ["Ti", 0.7533, 0.4839, 0.6737], ["O", 0.3157, 0.3236, 0.916], ["O", 0.102, 0.1096, 0.7467], ["O", 0.0157, 0.5393, 0.7435]]}, "structure_after_r2scan": {"lattice_angstrom": [[9.567, 5.524, 0.0], [-9.567, 5.524, 0.0], [0.0, 0.0, 46.347]], "sites_fractional": [["Ga", 0.9985, 0.4984, 0.6028], ["Ga", 0.166, 0.8287, 0.6044], ["Ga", 0.0004, 0.9942, 0.6054], ["Ga", 0.1675, 0.3323, 0.6068], ["Ga", 0.3302, 0.6649, 0.6067], ["Ga", 0.3336, 0.1657, 0.6051], ["Ga", 0.4998, 0.5005, 0.604], ["Ga", 0.665, 0.8331, 0.6056], ["Ga", 0.4991, 0.9986, 0.6048], ["Ga", 0.6684, 0.335, 0.6058], ["Ga", 0.8317, 0.6644, 0.6068], ["Ga", 0.8319, 0.1644, 0.6057], ["N", 0.1681, 0.6651, 0.5906], ["N", 0.3324, 0.9976, 0.5913], ["N", 0.1659, 0.1649, 0.5924], ["N", 0.3309, 0.4991, 0.5917], ["N", 0.4978, 0.8312, 0.5917], ["N", 0.5004, 0.333, 0.5919], ["N", 0.669, 0.6693, 0.5917], ["N", 0.834, 0.9979, 0.5922], ["N", 0.6659, 0.167, 0.5919], ["N", 0.832, 0.5003, 0.5909], ["N", 0.9993, 0.8272, 0.5911], ["N", 0.9993, 0.3293, 0.5922], ["Ga", 0.1678, 0.6671, 0.549], ["Ga", 0.3332, 0.9995, 0.5493], ["Ga", 0.1665, 0.1667, 0.5499], ["Ga", 0.3325, 0.5002, 0.5497], ["Ga", 0.4993, 0.8326, 0.5496], ["Ga", 0.5003, 0.3333, 0.5495], ["Ga", 0.6678, 0.6677, 0.5496], ["Ga", 0.8333, 0.9995, 0.5498], ["Ga", 0.6665, 0.167, 0.5496], ["Ga", 0.8328, 0.5006, 0.5492], ["Ga", 0.9995, 0.8318, 0.5494], ["Ga", 0.0001, 0.3322, 0.5497], ["N", 0.0, 0.5, 0.5355], ["N", 0.1667, 0.8333, 0.5355], ["N", 0.0, 0.0, 0.5355], ["N", 0.1667, 0.3333, 0.5355], ["N", 0.3333, 0.6667, 0.5355], ["N", 0.3333, 0.1667, 0.5355], ["N", 0.5, 0.5, 0.5355], ["N", 0.6667, 0.8333, 0.5355], ["N", 0.5, 0.0, 0.5355], ["N", 0.6667, 0.3333, 0.5355], ["N", 0.8333, 0.6667, 0.5355], ["N", 0.8333, 0.1667, 0.5355], ["Ga", 0.0, 0.5, 0.4933], ["Ga", 0.1667, 0.8333, 0.4933], ["Ga", 0.0, 0.0, 0.4933], ["Ga", 0.1667, 0.3333, 0.4933], ["Ga", 0.3333, 0.6667, 0.4933], ["Ga", 0.3333, 0.1667, 0.4933], ["Ga", 0.5, 0.5, 0.4933], ["Ga", 0.6667, 0.8333, 0.4933], ["Ga", 0.5, 0.0, 0.4933], ["Ga", 0.6667, 0.3333, 0.4933], ["Ga", 0.8333, 0.6667, 0.4933], ["Ga", 0.8333, 0.1667, 0.4933], ["N", 0.1667, 0.6667, 0.4795], ["N", 0.3333, 1.0, 0.4795], ["N", 0.1667, 0.1667, 0.4795], ["N", 0.3333, 0.5, 0.4795], ["N", 0.5, 0.8333, 0.4795], ["N", 0.5, 0.3333, 0.4795], ["N", 0.6667, 0.6667, 0.4795], ["N", 0.8333, 1.0, 0.4795], ["N", 0.6667, 0.1667, 0.4795], ["N", 0.8333, 0.5, 0.4795], ["N", 0.0, 0.8333, 0.4795], ["N", 1.0, 0.3333, 0.4795], ["Ga", 0.1667, 0.6667, 0.4373], ["Ga", 0.3333, 1.0, 0.4373], ["Ga", 0.1667, 0.1667, 0.4373], ["Ga", 0.3333, 0.5, 0.4373], ["Ga", 0.5, 0.8333, 0.4373], ["Ga", 0.5, 0.3333, 0.4373], ["Ga", 0.6667, 0.6667, 0.4373], ["Ga", 0.8333, 1.0, 0.4373], ["Ga", 0.6667, 0.1667, 0.4373], ["Ga", 0.8333, 0.5, 0.4373], ["Ga", 0.0, 0.8333, 0.4373], ["Ga", 1.0, 0.3333, 0.4373], ["N", 0.0, 0.5, 0.4235], ["N", 0.1667, 0.8333, 0.4235], ["N", 0.0, 0.0, 0.4235], ["N", 0.1667, 0.3333, 0.4235], ["N", 0.3333, 0.6667, 0.4235], ["N", 0.3333, 0.1667, 0.4235], ["N", 0.5, 0.5, 0.4235], ["N", 0.6667, 0.8333, 0.4235], ["N", 0.5, 0.0, 0.4235], ["N", 0.6667, 0.3333, 0.4235], ["N", 0.8333, 0.6667, 0.4235], ["N", 0.8333, 0.1667, 0.4235], ["Ga", 0.0, 0.5, 0.3812], ["Ga", 0.1667, 0.8333, 0.3812], ["Ga", 0.0, 0.0, 0.3812], ["Ga", 0.1667, 0.3333, 0.3812], ["Ga", 0.3333, 0.6667, 0.3812], ["Ga", 0.3333, 0.1667, 0.3812], ["Ga", 0.5, 0.5, 0.3812], ["Ga", 0.6667, 0.8333, 0.3812], ["Ga", 0.5, 0.0, 0.3812], ["Ga", 0.6667, 0.3333, 0.3812], ["Ga", 0.8333, 0.6667, 0.3812], ["Ga", 0.8333, 0.1667, 0.3812], ["N", 0.1667, 0.6667, 0.3674], ["N", 0.3333, 1.0, 0.3674], ["N", 0.1667, 0.1667, 0.3674], ["N", 0.3333, 0.5, 0.3674], ["N", 0.5, 0.8333, 0.3674], ["N", 0.5, 0.3333, 0.3674], ["N", 0.6667, 0.6667, 0.3674], ["N", 0.8333, 1.0, 0.3674], ["N", 0.6667, 0.1667, 0.3674], ["N", 0.8333, 0.5, 0.3674], ["N", 0.0, 0.8333, 0.3674], ["N", 1.0, 0.3333, 0.3674], ["H", 0.3333, 1.0, 0.3454], ["H", 0.1667, 0.1667, 0.3454], ["H", 0.3333, 0.5, 0.3454], ["H", 0.5, 0.8333, 0.3454], ["H", 0.6667, 0.6667, 0.3454], ["H", 0.6667, 0.1667, 0.3454], ["H", 0.8333, 0.5, 0.3454], ["H", 0.0, 0.8333, 0.3454], ["H", 1.0, 0.3333, 0.3454], ["Ga", 0.9991, 0.504, 0.9988], ["Ga", 0.167, 0.8355, 0.0019], ["Ga", 0.0024, 0.0043, 0.9992], ["Ga", 0.1666, 0.3343, 0.0003], ["Ga", 0.3333, 0.67, 0.9989], ["Ga", 0.3317, 0.1677, 0.0008], ["Ga", 0.5022, 0.5009, 0.9995], ["Ga", 0.6712, 0.8347, 0.9998], ["Ga", 0.4988, 0.999, 0.0011], ["Ga", 0.6624, 0.3335, 0.0003], ["Ga", 0.8336, 0.6689, 0.9985], ["Ga", 0.8338, 0.1692, 0.001], ["N", 0.1666, 0.6674, 0.0141], ["N", 0.3351, 0.0032, 0.0145], ["N", 0.166, 0.1673, 0.0144], ["N", 0.3349, 0.5033, 0.0124], ["N", 0.5034, 0.8341, 0.0134], ["N", 0.4979, 0.3334, 0.0146], ["N", 0.6676, 0.6666, 0.0137], ["N", 0.8366, 0.004, 0.0138], ["N", 0.6651, 0.1676, 0.0143], ["N", 0.83, 0.5006, 0.013], ["N", 0.9995, 0.8364, 0.0136], ["N", 0.0003, 0.3378, 0.0132], ["Ga", 0.1666, 0.6662, 0.0559], ["Ga", 0.3339, 0.0009, 0.0564], ["Ga", 0.1662, 0.1662, 0.0561], ["Ga", 0.3339, 0.5008, 0.0553], ["Ga", 0.5006, 0.8331, 0.0557], ["Ga", 0.4999, 0.3334, 0.0562], ["Ga", 0.667, 0.6664, 0.0556], ["Ga", 0.834, 0.0004, 0.0558], ["Ga", 0.6663, 0.167, 0.0562], ["Ga", 0.8328, 0.5004, 0.0554], ["Ga", 0.9993, 0.8337, 0.0557], ["Ga", 0.0001, 0.3344, 0.0556], ["N", 0.0, 0.5, 0.0698], ["N", 0.1667, 0.8333, 0.0698], ["N", 0.0, 0.0, 0.0698], ["N", 0.1667, 0.3333, 0.0698], ["N", 0.3333, 0.6667, 0.0698], ["N", 0.3333, 0.1667, 0.0698], ["N", 0.5, 0.5, 0.0698], ["N", 0.6667, 0.8333, 0.0698], ["N", 0.5, 0.0, 0.0698], ["N", 0.6667, 0.3333, 0.0698], ["N", 0.8333, 0.6667, 0.0698], ["N", 0.8333, 0.1667, 0.0698], ["Ga", 0.0, 0.5, 0.1121], ["Ga", 0.1667, 0.8333, 0.1121], ["Ga", 0.0, 0.0, 0.1121], ["Ga", 0.1667, 0.3333, 0.1121], ["Ga", 0.3333, 0.6667, 0.1121], ["Ga", 0.3333, 0.1667, 0.1121], ["Ga", 0.5, 0.5, 0.1121], ["Ga", 0.6667, 0.8333, 0.1121], ["Ga", 0.5, 0.0, 0.1121], ["Ga", 0.6667, 0.3333, 0.1121], ["Ga", 0.8333, 0.6667, 0.1121], ["Ga", 0.8333, 0.1667, 0.1121], ["N", 0.1667, 0.6667, 0.1259], ["N", 0.3333, 1.0, 0.1259], ["N", 0.1667, 0.1667, 0.1259], ["N", 0.3333, 0.5, 0.1259], ["N", 0.5, 0.8333, 0.1259], ["N", 0.5, 0.3333, 0.1259], ["N", 0.6667, 0.6667, 0.1259], ["N", 0.8333, 1.0, 0.1259], ["N", 0.6667, 0.1667, 0.1259], ["N", 0.8333, 0.5, 0.1259], ["N", 0.0, 0.8333, 0.1259], ["N", 1.0, 0.3333, 0.1259], ["Ga", 0.1667, 0.6667, 0.1681], ["Ga", 0.3333, 1.0, 0.1681], ["Ga", 0.1667, 0.1667, 0.1681], ["Ga", 0.3333, 0.5, 0.1681], ["Ga", 0.5, 0.8333, 0.1681], ["Ga", 0.5, 0.3333, 0.1681], ["Ga", 0.6667, 0.6667, 0.1681], ["Ga", 0.8333, 1.0, 0.1681], ["Ga", 0.6667, 0.1667, 0.1681], ["Ga", 0.8333, 0.5, 0.1681], ["Ga", 0.0, 0.8333, 0.1681], ["Ga", 1.0, 0.3333, 0.1681], ["N", 0.0, 0.5, 0.1819], ["N", 0.1667, 0.8333, 0.1819], ["N", 0.0, 0.0, 0.1819], ["N", 0.1667, 0.3333, 0.1819], ["N", 0.3333, 0.6667, 0.1819], ["N", 0.3333, 0.1667, 0.1819], ["N", 0.5, 0.5, 0.1819], ["N", 0.6667, 0.8333, 0.1819], ["N", 0.5, 0.0, 0.1819], ["N", 0.6667, 0.3333, 0.1819], ["N", 0.8333, 0.6667, 0.1819], ["N", 0.8333, 0.1667, 0.1819], ["Ga", 0.0, 0.5, 0.2242], ["Ga", 0.1667, 0.8333, 0.2242], ["Ga", 0.0, 0.0, 0.2242], ["Ga", 0.1667, 0.3333, 0.2242], ["Ga", 0.3333, 0.6667, 0.2242], ["Ga", 0.3333, 0.1667, 0.2242], ["Ga", 0.5, 0.5, 0.2242], ["Ga", 0.6667, 0.8333, 0.2242], ["Ga", 0.5, 0.0, 0.2242], ["Ga", 0.6667, 0.3333, 0.2242], ["Ga", 0.8333, 0.6667, 0.2242], ["Ga", 0.8333, 0.1667, 0.2242], ["N", 0.1667, 0.6667, 0.238], ["N", 0.3333, 1.0, 0.238], ["N", 0.1667, 0.1667, 0.238], ["N", 0.3333, 0.5, 0.238], ["N", 0.5, 0.8333, 0.238], ["N", 0.5, 0.3333, 0.238], ["N", 0.6667, 0.6667, 0.238], ["N", 0.8333, 1.0, 0.238], ["N", 0.6667, 0.1667, 0.238], ["N", 0.8333, 0.5, 0.238], ["N", 0.0, 0.8333, 0.238], ["N", 1.0, 0.3333, 0.238], ["H", 0.3333, 1.0, 0.26], ["H", 0.1667, 0.1667, 0.26], ["H", 0.3333, 0.5, 0.26], ["H", 0.5, 0.8333, 0.26], ["H", 0.6667, 0.6667, 0.26], ["H", 0.6667, 0.1667, 0.26], ["H", 0.8333, 0.5, 0.26], ["H", 0.0, 0.8333, 0.26], ["H", 1.0, 0.3333, 0.26], ["O", 0.5882, 0.0811, 0.7987], ["Ti", 0.33, 0.0021, 0.663], ["O", 0.1675, 0.9545, 0.6885], ["Ti", 0.2137, 0.3636, 0.8153], ["O", 0.0578, 0.268, 0.7907], ["O", 0.8466, 0.7706, 0.7515], ["O", 0.0687, 0.809, 0.8627], ["O", 0.6342, 0.8184, 0.7549], ["O", 0.0137, 0.5202, 0.6415], ["O", 0.1561, 0.7308, 0.9154], ["O", 0.9207, 0.8876, 0.6995], ["O", 0.8015, 0.1662, 0.9617], ["O", 0.3161, 0.0231, 0.7978], ["O", 0.9875, 0.5295, 0.9602], ["Ti", 0.8581, 0.861, 0.9395], ["O", 0.0093, 0.0131, 0.9578], ["O", 0.3521, 0.8505, 0.8408], ["Ti", 0.1716, 0.3355, 0.6842], ["O", 0.6959, 0.3648, 0.645], ["Ti", 0.0006, 0.7872, 0.7688], ["O", 0.9531, 0.636, 0.7909], ["O", 0.2127, 0.5212, 0.8263], ["O", 0.6012, 0.1011, 0.8517], ["O", 0.8269, 0.3271, 0.8162], ["O", 0.1968, 0.2728, 0.8479], ["Ti", 0.8863, 0.6688, 0.8744], ["Ti", 0.8099, 0.8718, 0.784], ["O", 0.9908, 0.9099, 0.7934], ["O", 0.8284, 0.2243, 0.751], ["Zr", 0.4813, 0.645, 0.6678], ["O", 0.3638, 0.4905, 0.6979], ["O", 0.4133, 0.4996, 0.8007], ["Ti", 0.0036, 0.2078, 0.755], ["O", 0.5123, 0.2463, 0.9061], ["O", 0.8495, 0.1261, 0.8575], ["O", 0.7702, 0.0119, 0.8009], ["Zr", 0.661, 0.0244, 0.7635], ["O", 0.6831, 0.7153, 0.8019], ["O", 0.0214, 0.2084, 0.9104], ["Ti", 0.4313, 0.021, 0.8256], ["O", 0.7183, 0.8368, 0.9619], ["O", 0.2575, 0.7345, 0.7065], ["O", 0.4658, 0.9429, 0.7472], ["O", 0.7457, 0.7029, 0.8736], ["O", 0.1804, 0.8238, 0.6454], ["O", 0.832, 0.6615, 0.6474], ["Zr", 0.3254, 0.2494, 0.8747], ["Ti", 0.5077, 0.1047, 0.8865], ["Ti", 0.3683, 0.6952, 0.8318], ["O", 0.1797, 0.909, 0.7487], ["O", 0.0236, 0.1578, 0.6924], ["Ti", 0.4819, 0.6575, 0.7728], ["O", 0.3312, 0.6149, 0.7516], ["O", 0.8026, 0.3923, 0.7014], ["O", 0.5114, 0.5307, 0.6426], ["O", 0.1834, 0.0694, 0.9014], ["O", 0.8701, 0.5442, 0.9033], ["O", 0.627, 0.2983, 0.9601], ["Ti", 0.1266, 0.6336, 0.6678], ["O", 0.5962, 0.4435, 0.6939], ["Ti", 0.6596, 0.0045, 0.6638], ["O", 0.697, 0.9779, 0.7012], ["Ti", 0.8021, 0.4729, 0.805], ["Ti", 0.8467, 0.1035, 0.8962], ["O", 0.191, 0.8551, 0.9628], ["Ti", 0.323, 0.9043, 0.7248], ["O", 0.8015, 0.1349, 0.645], ["O", 0.4959, 0.6798, 0.8511], ["O", 0.4146, 0.2349, 0.7507], ["O", 0.1812, 0.3343, 0.6465], ["O", 0.9748, 0.8078, 0.9126], ["O", 0.607, 0.4255, 0.8075], ["Ti", 0.4471, 0.3933, 0.7149], ["Ti", 0.154, 0.8922, 0.8952], ["O", 0.4969, 0.9987, 0.96], ["Ti", 0.2603, 0.1019, 0.7705], ["Ti", 0.1466, 0.1943, 0.9341], ["Ti", 0.8484, 0.3959, 0.7388], ["O", 0.5058, 0.5021, 0.7497], ["O", 0.4552, 0.7673, 0.7975], ["Ti", 0.7526, 0.1432, 0.8268], ["O", 0.3366, 0.7053, 0.9599], ["O", 0.154, 0.3058, 0.9616], ["Ti", 0.3105, 0.8303, 0.9414], ["O", 0.423, 0.0359, 0.6975], ["O", 0.809, 0.5615, 0.8407], ["O", 0.6298, 0.7113, 0.6999], ["O", 0.2778, 0.2381, 0.6997], ["O", 0.1255, 0.4834, 0.6883], ["O", 0.3808, 0.1072, 0.8572], ["O", 0.8548, 0.0163, 0.7501], ["Ti", 0.4643, 0.3236, 0.9406], ["O", 0.6347, 0.8414, 0.646], ["O", 0.2899, 0.2479, 0.7947], ["Ti", 0.6542, 0.1554, 0.9455], ["Ti", 0.7546, 0.8575, 0.7186], ["O", 0.4954, 0.9954, 0.6457], ["Ti", 0.1811, 0.5493, 0.7277], ["Ti", 0.4727, 0.3827, 0.7809], ["O", 0.9865, 0.6563, 0.6851], ["Ti", 0.1073, 0.07, 0.7076], ["O", 0.3715, 0.9536, 0.9052], ["O", 0.1231, 0.3556, 0.7324], ["O", 0.744, 0.4204, 0.7639], ["Zr", 0.6171, 0.5911, 0.8413], ["O", 0.346, 0.1459, 0.6442], ["O", 0.8106, 0.9372, 0.9081], ["Ti", 0.9859, 0.8225, 0.6689], ["O", 0.5197, 0.4785, 0.9607], ["O", 0.3239, 0.6656, 0.6473], ["O", 0.8625, 0.6978, 0.9588], ["O", 0.4899, 0.4167, 0.8611], ["Ti", 0.9739, 0.6417, 0.9342], ["O", 0.9993, 0.9494, 0.6433], ["O", 0.3257, 0.1827, 0.9607], ["O", 0.6828, 0.1263, 0.907], ["Ti", 0.7648, 0.4858, 0.6731], ["O", 0.3248, 0.3265, 0.9159], ["O", 0.1162, 0.1126, 0.7468], ["O", 0.0303, 0.5424, 0.7437]]}, "definitions": "The barrier for holes is the channel's valence edge less the insulator's, and that for electrons is the insulator's conduction edge less the channel's. By our own rule, the glass's valence edge passes over one filled level for every 20 anions, which in oxides usually puts it 0.2 to 0.7 eV under the highest, and with nitrogen can put it further. Its conduction edge passes over up to as many empty levels that are spread over fewer than ten atoms.", "run_times": ["r²SCAN and HSE06 on the channel's crystal (4 atoms): 11 s on 16 vCPUs (Intel Xeon).", "melt, quench and vibrations of the glass with PET-MAD, 6 runs (102 atoms): 1,871 to 3,181 s each on 4 vCPUs (AMD EPYC).", "r²SCAN relaxation of the glass in the DFT code, 6 runs (102 atoms): 281 to 571 s each on 16 vCPUs (AMD EPYC, Intel Xeon).", "levels of the glass in the DFT code, once with HSE06 and twice with dielectric-dependent PBE0, 6 runs (102 atoms): 290 to 470 s each on 16 vCPUs (AMD EPYC, Intel Xeon).", "melt and quench of the insulator on the channel with PET-MAD, 10 runs (288 atoms): 805 to 1,889 s each on 16 vCPUs (AMD EPYC, Intel Xeon).", "r²SCAN relaxation of the stack in the DFT code, 10 runs (378 atoms): 375 to 656 s each on 16 vCPUs (AMD EPYC, Intel Xeon)."]}